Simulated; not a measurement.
{"formula": "Na2SrMgBi2", "space_group": "Pmc2_1", "property": "spin–orbit splittings at the band edges", "method": {"name": "r²SCAN with spin–orbit coupling", "program": "dft", "known_error": "In our tests on 11 semiconductors with no atom heavier than tellurium, r²SCAN's split-off energies were typically 5% under the measured ones (in Carrier and Wei, arXiv:cond-mat/0403409), while its gaps are usually too narrow, and its spin splittings have had only one test against measurement (Sakano et al., arXiv:1205.3005)."}, "notes": ["The bands, and so the gap, were made self-consistent with spin–orbit coupling, with no atom moved.", "The ground state's gap with the coupling is from another run, whose band edges were sought in another way.", "Coordinates of k are in the reciprocal axes of the conventional cell.", "The remaining notes are on the crystal's structure and ground state.", "Without spin–orbit coupling, the gap in r²SCAN+rVV10 of a compound of Pb, Bi or Po can be far wider than the real one, as it is in PbTe and Bi₂Te₃.", "With spin–orbit coupling a gap in r²SCAN+rVV10 is usually too narrow, so it needn't be nearer the real one than the gap without."], "caution": "Some of these results are doubtful; see the notes after them.", "values": {"r²SCAN_gap_without_the_coupling_eV": 0.52, "r²SCAN_gap_with_the_coupling_eV": 0.06, "valence_top_at": "near k = (0, 0.04, 0)", "conduction_bottom_at": "near k = (0.01, 0, 0)", "valence_spin_splitting_meV": 23, "conduction_spin_splitting_meV": 52, "conduction_spin_splitting_coefficient_α_eV_Å": 2.9}, "structure": {"cell": {"a": 4.89, "b": 9.221, "c": 8.175}, "sites": [["Na", "2a", 0, 0.1654, 0], ["Na", "2b", 0.5, 0.0796, 0.3236], ["Sr", "2a", 0, 0.442, 0.3619], ["Mg", "2b", 0.5, 0.3103, 0.7071], ["Bi", "2a", 0, 0.1569, 0.6147], ["Bi", "2b", 0.5, 0.376, 0.0762]], "relaxed_in": "r²SCAN+rVV10", "starting_structure": "a calculated one, made by putting other elements into a structure from the Materials Project or the Crystallography Open Database and relaxing it with the learned potential PET-OMat"}, "ground_state": {"method": "r²SCAN+rVV10", "program": "dft", "energy_above_hull_meV_per_atom": 0, "magnetic_order": "none"}, "notes_on_the_results": {"notes": ["In so narrow a gap the coupling may have inverted the bands, which this calculation doesn't check.", "Without the coupling, the valence edge at Γ has three levels within 222 meV. With it, the second pair of levels there lies 119 meV lower than the first, and the third 845 meV lower. The closest fit to one threefold level has a split-off energy of 770 meV. That doesn't count as a value, since without the coupling another level lies 639 meV lower, and the coupling here may be strong enough to mingle the two.", "Without the coupling, the conduction edge isn't a threefold level that lies clear of the other bands, so it gets no split-off energy.", "Spins at the valence edge: the band's two branches lie 23 meV apart. The edge lies 0.028 Å⁻¹ from Γ, where time reversal makes them meet, and 22 meV higher than the band there. Near Γ they part by 2αk, with α of 2.21 eV Å along [1 0 0], 0.88 along [0 1 0], and next to nothing at right angles to both. But the edge lies in a direction in which they part far less, so it has been moved by something else, and no linear coefficient describes it.", "Spins at the conduction edge: the band's two branches lie 52 meV apart. The edge lies 0.010 Å⁻¹ from Γ, where time reversal makes them meet, and 16 meV lower than the band there. Near Γ they part by 2αk, with a linear coefficient α of 2.92 eV Å along [1 0 0], 1.25 along [0 1 0], and next to nothing at right angles to both. The spins mix Rashba's pattern with Dresselhaus's. Their component along any one axis makes up at most 89% of their squared length, with each direction of k weighted by its splitting squared. But the spin–orbit field that splits the branches keeps less to one axis than the spins do, since they follow it more fully along some axes than along others. The field's share, which is the largest α² over the sum of α² along α's three principal axes, is 84%, and counts as the overall share. Rashba's pattern makes up 81% of the spins' squared length, with the same weights."]}, "run_times": {"this_property": ["r²SCAN single point, 2 runs (12 atoms): 22 s (45 k-points) and 52 s (108 k-points) on 4 vCPUs (Intel Xeon).", "r²SCAN single point with band energies (12 atoms, 60 k-points, bands at 87 k-points): 31 s on 16 vCPUs (Intel Xeon).", "r²SCAN single point with band energies (12 atoms, 60 k-points, bands at 4 k-points): 26 s on 4 vCPUs (Intel Xeon).", "r²SCAN+SOC single point with band energies (12 atoms, 54 k-points, with a search for the band edges over many further k-points): 2.1 min on 16 vCPUs (Intel Xeon).", "Together these used 48 vCPU-minutes."]}}